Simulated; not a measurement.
{"formula": "MoTe2", "space_group": "P6_3/mmc", "property": "a dopant's or impurity's charge states, levels and formation energy", "of": {"defect": "interstitial Pt"}, "series": ["Guests between the atoms in MoTe2 (P6_3/mmc)", "Pt between the atoms in different crystals"], "results": {"r²SCAN+rVV10": {"method": {"name": "r²SCAN+rVV10 supercell at one k-point, searched from several starting structures in PBEsol, corrected for its size, and set against HSE06's band edges, with the energies of the states that are stable or nearly so from a larger supercell of 114 atoms at four k-points", "program": "VASP 6.6.1 for the supercells and the alignment of the band edges, and our DFT code for the host's permittivities, gap in HSE06 and competing phases, with our own scripts for the search, the relaxations and the size correction", "known_error": "As it's run here, against 10 measured levels of interstitials (all in Si or Ge), this method was 0.08 eV off on average, or 7% of the gap (18% at worst), where guessing mid-gap is 27% off. Any that it didn't find in the gap (2) count as at its edge. That passed our mark. As it's run here, against 33 measured levels of 4d and 5d metals on a site (21 in Si or Ge), this method was 0.18 eV off on average, or 14% of the gap (35% at worst), and mostly too high, where guessing mid-gap is 26% off. Any that it didn't find in the gap (5) count as at its edge. That passed our mark. The tests of the method as it's run here weren't blind: the calculation, and our rules for which values count, were refined after results on those cases had been seen, though nothing was fitted to them. Formation energies were checked only for 8 interstitial 3d metals in Si, and were 0.43 eV (16%) from measured ones on average, and mostly too low.", "formation_energies": "They are VASP's, all raised by 0.01 eV, which is our DFT code's difference from it on single points at a charge of 0, each with its own elements. That is because VASP's PAW files here are lighter."}, "values": {"host_band_gap_in_HSE06_eV": 1.19, "stable_charges": [0], "further_charges_may_be_stable": true, "transition_levels": [], "formation_energy_with_fermi_level_at_valence_band_top_eV": {"+2": 1.94, "+1": 1.72, "0": 1.7, "-1": 3.56, "-2": 4.93}, "formation_energy_with_fermi_level_in_mid_gap_eV": 1.7, "growth_for_these_energies": {"favours_the_defect": "most", "chemical_potentials_from_elements_at_0_K_eV": {"Pt": -0.57}, "in_equilibrium_with": ["solid Mo₃Te₄ from the Materials Project", "solid PtTe₂ from the Materials Project"]}}, "bader_charges": {"method": "Bader's partition of r²SCAN+rVV10's density in our DFT code, on VASP's structures and spins, in units of e. They are usually much smaller than formal charges.", "by_the_cell's_charge": {"0": {"guest": -0.61, "nearest_neighbours": [{"element": "Mo", "count": 1, "mean_charge": 0.7, "in_the_perfect_crystal": 0.68}, {"element": "Te", "count": 4, "mean_charge": -0.18, "in_the_perfect_crystal": -0.34}]}}}, "second_code": {"method": "Our DFT code repeated the stable states in r²SCAN+rVV10 as single points on VASP's structures and spins, with its own PAW files and its own energies of the elements. It then searched each for a lower electronic state, with the spin free and the atoms held. The structures, the band edges, any change in a larger supercell and any hydrogen-like estimate are taken from the first calculation, so those aren't checked.", "formation_energy_from_the_elements_in_mid_gap": {"VASP_eV": 1.12, "dft_eV": 1.13, "difference_as_percent": 0.5}, "search_by_charge": {"0": "It found no state more than 0.05 eV lower."}}}, "HSE06": {"method": {"name": "HSE06 supercell at one k-point, with the atoms relaxed from where r²SCAN+rVV10 left them after a search in PBEsol, and corrected for its size, with r²SCAN+rVV10's changes of energy in a larger supercell of 114 atoms at four k-points", "program": "Our DFT code, after the semilocal runs in VASP 6.6.1, with our own scripts for the search, the relaxations and the size correction", "known_error": "As it's run here, against 9 measured levels of interstitials (all in Si or Ge), this method was 0.13 eV off on average, or 12% of the gap (28% at worst), where guessing mid-gap is 26% off. Any that it didn't find in the gap (2) count as at its edge. That missed our pass mark, since it lacked over a fifth of the levels. It gave no value for 1 more. As it's run here, against 33 measured levels of 4d and 5d metals on a site (21 in Si or Ge), this method was 0.12 eV off on average, or 10% of the gap (32% at worst), and mostly too high, where guessing mid-gap is 26% off. Any that it didn't find in the gap (6) count as at its edge. That passed our mark. The tests of the method as it's run here weren't blind: the calculation, and our rules for which values count, were refined after results on those cases had been seen, though nothing was fitted to them."}, "values": {"host_band_gap_eV": 1.21, "stable_charges": [0], "further_charges_may_be_stable": true, "transition_levels": []}}, "DD-RSH-CAM": {"method": {"name": "DD-RSH-CAM supercell at one k-point, with the atoms relaxed from where r²SCAN+rVV10 left them after a search in PBEsol, and corrected for its size, with r²SCAN+rVV10's changes of energy in a larger supercell of 114 atoms at four k-points", "program": "Our DFT code, after the semilocal runs in VASP 6.6.1, with our own scripts for the search, the relaxations and the size correction", "known_error": "As it's run here, against 9 measured levels of interstitials (all in Si or Ge), this method was 0.23 eV off on average, or 20% of the gap (54% at worst), and mostly too high, where guessing mid-gap is 26% off. Any that it didn't find in the gap (2) count as at its edge. That missed our pass mark, since it lacked over a fifth of the levels. It gave no value for 1 more. As it's run here, against 31 measured levels of 4d and 5d metals on a site (21 in Si or Ge), this method was 0.17 eV off on average, or 13% of the gap (32% at worst), and mostly too high, where guessing mid-gap is 25% off. Any that it didn't find in the gap (6) count as at its edge. That passed our mark. It gave no value for 2 more. The tests of the method as it's run here weren't blind: the calculation, and our rules for which values count, were refined after results on those cases had been seen, though nothing was fitted to them."}, "values": {"host_band_gap_eV": 1.14, "stable_charges": [0], "further_charges_may_be_stable": true, "transition_levels": []}}}, "agreement": "The functionals r²SCAN+rVV10, HSE06 and DD-RSH-CAM agree that this defect stays neutral, with no donor or acceptor level. Further charges may be stable in each. These results aren't independent: the hybrids start from r²SCAN+rVV10's structures and spins, or from each other's, and try no other charge, and r²SCAN+rVV10 takes HSE06's band edges.", "formation_energy_from_the_elements_in_mid_gap": {"about": "The guest comes from its element at 0 K, and any atom that it replaces returns to its own, so no compound limits their chemical potentials. The Fermi level is in the middle of HSE06's gap, and each method has its own lowest charge there. The elements have r²SCAN's structures and magnetic orders in each method, but for weak moments and moves worth under 0.05 eV, and any change that r²SCAN found in a larger supercell is added in each. Unless it's noted otherwise, the r²SCAN and rev-vdW-DF2 values are VASP's, shifted by our DFT code's difference from it on single points in r²SCAN. The HSE06 value comes from the same code and supercells as its levels, with no dispersion forces. The rev-vdW-DF2 value comes from single points in VASP on r²SCAN's structures and spins, at each charge within 0.5 eV of the lowest in r²SCAN. HSE06's and rev-vdW-DF2's formation energies haven't been checked against measurements. HSE06's value rests on elemental Pt, and a hybrid is poorly suited to a metal with partly filled d bands.", "r²SCAN+rVV10": {"program": "VASP, shifted towards our DFT code", "charge": 0, "energy_eV": 1.13}, "HSE06": {"program": "our DFT code", "charge": 0, "energy_eV": 0.82, "by_charge_with_fermi_level_at_valence_band_top_eV": {"0": 0.82}}, "rev-vdW-DF2": {"program": "VASP, shifted towards our DFT code", "charge": 0, "energy_eV": 1.21}, "agreement": {"on_the_sign": "they agree", "spread_eV": 0.39, "spread_as_percent_of_the_mean_size": 37}}, "explaining_quantities": {"about": "These are for the first supercell, and the charges that came out stable, except those whose energy is only an estimate. Each functional relaxes from the last one's structure, and stops once it's predicted to gain under 8 meV more (16 in r²SCAN, after its first step), so distances may be a few hundredths of an Å off its own minimum, or still the last one's. One k-point can split bonds that should be equal, by as much as 6% for a soft centre in a narrow gap, and so a splitting of that size doesn't show a real distortion. A guest's move off its site may be false too. Orbitals are Kohn–Sham ones at the supercell's one k-point, which misses the band edges, and count from that functional's own valence-band top with no correction for the cell's charge, so they aren't transition levels. The nearest atoms needn't all be bonded.", "host_band_edges_on_r²SCAN+rVV10's_structure_with_the_mean_potentials_aligned": {"r²SCAN+rVV10": {"valence_band_top_eV": 0.0, "conduction_band_bottom_eV": 0.86}, "HSE06": {"valence_band_top_eV": -0.25, "conduction_band_bottom_eV": 0.94}}, "host_static_permittivity_in_r²SCAN_principal_values": [8.9, 20.4, 20.4], "r²SCAN+rVV10": {"moments_and_shares": "within VASP's atomic spheres", "by_charge": {"0": {"nearest_atoms_Å": {"Te": [2.5, 2.55, 2.56, 2.56], "Mo": [2.92]}, "largest_move_of_a_host_atom_Å": 0.22, "the_cell's_moment_μB": 0, "highest_filled_orbital": {"eV": 0.03, "percent_on_the_guest": 11}, "lowest_empty_orbital": {"eV": 1.09, "percent_on_the_guest": 1}}}}, "HSE06": {"moments_and_shares": "Hirshfeld's and Voronoi's, in our DFT code", "by_charge": {"+1": {"is_settled": false, "nearest_atoms_Å": {"Te": [2.51, 2.54, 2.55, 2.55], "Mo": [2.91]}, "largest_move_of_a_host_atom_Å": 0.19, "the_cell's_moment_μB": 1, "moment_on_the_guest_μB": 0.12, "highest_filled_orbital": {"eV": -0.09, "percent_on_the_guest": 7}, "lowest_empty_orbital": {"eV": 0.35, "percent_on_the_guest": 11}}, "0": {"nearest_atoms_Å": {"Te": [2.5, 2.55, 2.56, 2.57], "Mo": [2.9]}, "largest_move_of_a_host_atom_Å": 0.22, "the_cell's_moment_μB": 0, "highest_filled_orbital": {"eV": 0.04, "percent_on_the_guest": 9}, "lowest_empty_orbital": {"eV": 1.46, "percent_on_the_guest": 1}}}}, "DD-RSH-CAM": {"moments_and_shares": "Hirshfeld's and Voronoi's, in our DFT code", "by_charge": {"+1": {"is_settled": false, "no_atom_moved_in_this_functional": true, "nearest_atoms_Å": {"Te": [2.52, 2.55, 2.56, 2.56], "Mo": [2.91]}, "largest_move_of_a_host_atom_Å": 0.21, "the_cell's_moment_μB": 1, "moment_on_the_guest_μB": 0.11, "highest_filled_orbital": {"eV": -0.08, "percent_on_the_guest": 7}, "lowest_empty_orbital": {"eV": 0.36, "percent_on_the_guest": 10}}, "0": {"nearest_atoms_Å": {"Te": [2.51, 2.56, 2.57, 2.57], "Mo": [2.91]}, "largest_move_of_a_host_atom_Å": 0.22, "the_cell's_moment_μB": 0, "highest_filled_orbital": {"eV": 0.04, "percent_on_the_guest": 8}, "lowest_empty_orbital": {"eV": 1.4, "percent_on_the_guest": 1}}}}}, "structure": {"host": {"relaxed_in": "r²SCAN+rVV10", "relaxed_by": "our DFT code", "cell": {"a": 3.542, "c": 14.181}, "sites": [["Mo", "2c", "1/3", "2/3", 0.25], ["Te", "4f", "1/3", "2/3", 0.6235]], "starting_structure": "a measured one from the Crystallography Open Database"}, "defect_in_r²SCAN+rVV10": {"supercell_vectors_Å": [[10.627, 0.0, 0.0], [5.313, 9.203, 0.0], [0.0, 0.0, 14.181]], "the_16_nearest_atoms_from_the_guest_by_charge_Å": {"0": [["Te", 0.02, 0.02, -2.5], ["Te", -1.94, -1.11, 1.23], ["Te", 1.97, -1.08, 1.23], ["Te", 0.04, 2.25, 1.22], ["Mo", 0.01, 0.01, 2.92], ["Te", -1.75, -3.05, -2.33], ["Te", -3.52, 0.01, -2.33], ["Te", 1.8, -3.05, -2.33], ["Te", -1.75, 3.09, -2.33], ["Te", 0.03, -4.07, 1.25], ["Te", 3.57, 0.02, -2.33], ["Te", 1.79, 3.09, -2.33], ["Te", -3.52, 2.07, 1.25], ["Te", 3.58, 2.08, 1.25], ["Mo", -1.8, -1.04, -4.16], ["Mo", 1.85, -1.04, -4.16]]}}}, "notes": {"on all the methods": ["Charges from +4 to −2 were calculated, in a supercell of 54 atoms whose images lie 10.6 Å apart. There, at one mean-value k-point, away from Γ, VASP relaxed 102 defect structures with PBEsol, and then, with r²SCAN+rVV10, the best at each charge that the defect held. A relaxation stops, often at its first step in the second functional, once it is predicted to gain under 4 meV more in the first or 8 meV in the second (16 after its first step), and that gain is counted. One that runs out of steps may have up to 50 meV left. The size correction (after Kumagai and Oba) uses a static permittivity of 9 to 20 by axis. That correction takes the crystal as uniform, and served for the search's comparisons of sites, structures and spins in PBEsol and r²SCAN+rVV10, and for relaxation energies. For the formation energies and levels it was then replaced, in each functional and supercell, by a like correction for a Gaussian charge in a stack of dielectric slabs, one for each layer, with 0.5 Å of vacuum between them and the same overall permittivities. That includes a dipole across the nearest gap between layers, whose size was matched to the far atoms' potentials. None of the tests against measurements used the slabs. Of the structures in PBEsol, 72 began from random places, at charges of +2, +1 and 0, and five of these came to no usable end. An earlier best structure at each such charge was also relaxed further in PBEsol, towards a tolerance of 0.2 meV. Where PBEsol left other forms near the best there, the lowest few were relaxed in r²SCAN+rVV10 too. Last, five in PBEsol began from the best structure of a nearby charge. That stage found no clearly lower state that is counted.", "Only its likeliest places and some random ones were calculated, so a lower one may have been missed.", "A guest that takes a host atom's site, and leaves that atom between the others, can count as this defect too, but the search often misses such forms. The values aren't compared with those of the two as separate defects, which may cost less.", "Only the nearest neighbours are listed, so longer bonds may be left out.", "Every value leaves out spin–orbit coupling, which in r²SCAN+rVV10 hardly changes the host's gap. It is strong in the 5d shell of Pt, so any level or spin that involves that shell is less sure.", "The host was relaxed with its symmetry kept. On a coarser k-mesh that both codes took, VASP's gap with the supercell's PAW files differs from our DFT code's in HSE06 by −0.004 eV (−0.3%), and in DD-RSH-CAM by +0.008 eV (+0.7%).", "DD-RSH-CAM's share of exact exchange comes from the electronic permittivity in r²SCAN, and wasn't made self-consistent. Fitted to the screening in the random-phase approximation on r²SCAN's bands, its inverse range is 1.32 Å⁻¹.", "The search can still miss a lower structure. In 91 settled defects of a random sample, twelve further random starting structures at each charge that they held lowered the least energy at some Fermi level by over 0.1 eV in 11, in r²SCAN's first supercell. The median of those falls was 0.4 eV (17% of the gap), and the largest 1.9 eV. Counting unstable charges too, 27 of 424 states fell by over 0.1 eV. This record's search had one more round than was tested there, and how often that still misses a structure wasn't measured.", "To scale any error here, 0.1 eV is 8.4% of this crystal's gap in HSE06. The tests and other runs of ours that the methods' notes cite mostly used earlier builds of the programs."], "on r²SCAN+rVV10": ["Aligned by the mean electrostatic potential, HSE06's valence-band top lies 0.25 eV below r²SCAN+rVV10's, and its conduction-band bottom 0.08 eV above r²SCAN+rVV10's, whose gap is 0.86 eV with the supercell's settings. Unless it is said below, a deep level stays put while those edges move, so its depth changes by that edge's shift.", "With r²SCAN+rVV10, VASP also relaxed the states that are stable or nearly so in a larger supercell, of 114 atoms whose images lie 15.4 Å apart, and corrected them likewise. That changed their energies by −0.01 eV at +2, −0.01 eV at +1 and −0.02 eV at 0. In that cell they and the perfect crystal were last relaxed with four k-points in place of one, which by itself changed their energies by up to 0.01 eV, except that a state with a trapped or a widely spread carrier kept one, and takes that change from a state without it. The results include those changes, while the structures are the first cell's. Any other charge takes the change of the nearest one that was repeated. Counting from the valence-band top, the first cell alone gave no level in the gap.", "The defect is neutral at every Fermi level, with no level in the gap. No positive state was found to be stable in the gap (though the crossing (+1/0) lies only 0.02 eV inside the valence band).", "At a charge of 0, it has 4 Te at 2.50 to 2.56 Å and 1 Mo at 2.92 Å.", "From its element at 0 K, whatever else that would form, it costs 0.57 eV less.", "Each layer's mean position in its plane was held, since in a supercell one defect can make whole layers slide, as it couldn't in a large crystal. Where Pt has a partly filled d or f shell, its levels are less sure, since r²SCAN misplaces such a shell. At a charge of +1 the defect misses being stable only because an empty level with a wide orbital is taken to move with the valence-band top. If that level is really the defect's own, the defect may turn positive in the gap after all. No sure result came of the search for a distortion that traps an electron at a charge of +2, so a lower state at a charge of +1 may have been missed.", "At a charge of +2, +1, −1 and −2, where it isn't stable, the last carriers may be the band's own, which only so small a cell holds near the defect.", "The chemical potentials rest on energies at 0 K in r²SCAN+rVV10, by our DFT code, of the elements, the host and any competing phases, each relaxed within its symmetry and searched for lower magnetic states in small cells. Those phases were picked from lists of known and predicted crystals by earlier calculations and learned potentials' estimates, so one may have been missed. Unmeasured cells that seem to be only the host with a little of the guest weren't counted."], "on HSE06": ["Our DFT code then relaxed the perfect cell and five of the defect's structures in HSE06, on the same lattice but without dispersion forces. The perfect cell's atoms moved by up to 0.02 Å, which gained 0.13 eV, and the defect's structures were given the same moves beforehand. The valence-band top and the gap of 1.21 eV are HSE06's by our DFT code for the crystal's own cell, whose atoms were relaxed likewise, but on a k-mesh and with its symmetry kept. That widened the gap by 0.02 eV.", "A charge of +1 isn't counted, since its last carriers may belong to the host, and stay near the defect only in so small a cell. But it may be a real state of the defect.", "At each structure's end our DFT code searched for a lower electronic state, with the net spin free. The atoms were held in that search, so it can miss a state that is lower only once they have moved. For the states that count it found none more than 0.03 eV lower.", "With r²SCAN+rVV10, VASP also relaxed the states that are stable or nearly so in a larger supercell, of 114 atoms whose images lie 15.4 Å apart, and corrected them likewise. That changed their energies by −0.01 eV at +2, −0.01 eV at +1 and −0.02 eV at 0. In that cell they and the perfect crystal were last relaxed with four k-points in place of one, which by itself changed their energies by up to 0.01 eV, except that a state with a trapped or a widely spread carrier kept one, and takes that change from a state without it. HSE06 wasn't run in that cell, and its energies at those charges are given the same changes. Any other charge takes the change of the nearest one that was repeated.", "As the Fermi level rises through the gap, the defect's charge seems to go from +1 to 0. (+1/0) isn't settled, and came out 0.12 eV above the valence-band top and 1.09 eV below the conduction-band bottom. No negative state was found to be stable in the gap.", "Counting from the valence-band top, the study from r²SCAN+rVV10's energies, in HSE06's gap of 1.19 eV on r²SCAN's structure, has no level in the gap.", "At a charge of +1, with one unpaired electron and 63% of the atoms' spin on seven Mo and one Pt, it has 4 Te at 2.51 to 2.55 Å and 1 Mo at 2.91 Å. At a charge of 0, it has 4 Te at 2.50 to 2.57 Å and 1 Mo at 2.90 Å.", "At a charge of −2 it can rearrange, but the best such structure that was found misses being stable by 0.80 eV where it comes nearest: it has 6 Te at 2.74 Å.", "The defect's own relaxation in HSE06 gained 0.01 eV at +2, 0.01 eV at +1, 0.01 eV at 0, 0.01 eV at −1 and 0.01 eV at −2.", "Each layer's mean position in its plane was held, since in a supercell one defect can make whole layers slide, as it couldn't in a large crystal. Where Pt has a partly filled d or f shell, its levels are less sure, since its starting structures and spins come from semilocal functionals, and a hybrid too can misplace such a shell. No sure result came of the search for a distortion that traps an electron at a charge of +2, so a lower state at a charge of +1 may have been missed."], "on DD-RSH-CAM": ["Our DFT code then relaxed the perfect cell and five of the defect's structures in DD-RSH-CAM, on the same lattice but without dispersion forces. The perfect cell's atoms moved by up to 0.02 Å, which gained 0.09 eV, and the defect's structures were given the same moves beforehand. The valence-band top and the gap of 1.14 eV are DD-RSH-CAM's by our DFT code for the crystal's own cell, whose atoms were relaxed likewise, but on a k-mesh and with its symmetry kept. That widened the gap by 0.01 eV. DD-RSH-CAM's share of exact exchange falls from 100% at short range to 6% at long range, which is the inverse of the crystal's electronic permittivity, and is half way between at 0.4 Å. Where a band edge is made of d levels whose shell isn't full, DD-RSH-CAM's gap can be far too wide: by 1 to 3 eV in the monoxides from MnO to NiO (Liu et al., 2020, J. Phys.: Condens. Matter 32, 015502). In our tests it is 0.7 eV too wide in TiO₂, whose shell is empty, and in LiCoO₂, whose cobalt has no moment, it is 6.5 eV where HSE06 gives 4.2.", "A charge of +1 isn't counted, since its last carriers may belong to the host, and stay near the defect only in so small a cell. But it may be a real state of the defect.", "At each structure's end our DFT code searched for a lower electronic state, with the net spin free. The atoms were held in that search, so it can miss a state that is lower only once they have moved. At a charge of −2 that search didn't finish.", "With r²SCAN+rVV10, VASP also relaxed the states that are stable or nearly so in a larger supercell, of 114 atoms whose images lie 15.4 Å apart, and corrected them likewise. That changed their energies by −0.01 eV at +2, −0.01 eV at +1 and −0.02 eV at 0. In that cell they and the perfect crystal were last relaxed with four k-points in place of one, which by itself changed their energies by up to 0.01 eV, except that a state with a trapped or a widely spread carrier kept one, and takes that change from a state without it. DD-RSH-CAM wasn't run in that cell, and its energies at those charges are given the same changes. Any other charge takes the change of the nearest one that was repeated.", "As the Fermi level rises through the gap, the defect's charge seems to go from +1 to 0. (+1/0) isn't settled, and came out 0.13 eV above the valence-band top and 1.01 eV below the conduction-band bottom. No negative state was found to be stable in the gap.", "Counting from the valence-band top, the study from r²SCAN+rVV10's energies, in HSE06's gap of 1.2 eV, has no level in the gap.", "At a charge of +1, with one unpaired electron, it has 4 Te at 2.52 to 2.56 Å and 1 Mo at 2.91 Å. At a charge of 0, it has 4 Te at 2.51 to 2.57 Å and 1 Mo at 2.91 Å.", "At a charge of −2 it can rearrange, but the best such structure that was found misses being stable by 0.70 eV where it comes nearest: it has 6 Te at 2.74 Å.", "The defect's own relaxation in DD-RSH-CAM gained 0.00 eV at +2, 0.00 eV at +1, 0.01 eV at 0, 0.00 eV at −1 and 0.00 eV at −2.", "Each layer's mean position in its plane was held, since in a supercell one defect can make whole layers slide, as it couldn't in a large crystal. Where Pt has a partly filled d or f shell, its levels are less sure, since its starting structures and spins come from semilocal functionals, and a hybrid too can misplace such a shell. No sure result came of the search for a distortion that traps an electron at a charge of +2, so a lower state at a charge of +1 may have been missed."]}, "run_times": ["HSE06 single point, with a search for lower states, in our DFT code (54 atoms): 724 s on 8 vCPUs (Intel Xeon).", "HSE06 relaxation, with a search for lower states, in our DFT code, 6 runs (54 to 55 atoms): 332 to 5,563 s each on 8 vCPUs (AMD EPYC, Intel Xeon).", "HSE06 band edges of the host in our DFT code, 2 runs (6 atoms): 9 to 10 s each on 16 vCPUs (Intel Xeon).", "HSE06 relaxation of the host's own cell in our DFT code (6 atoms): 12 s on 8 vCPUs (AMD EPYC).", "DD-RSH-CAM single point, with a search for lower states, in our DFT code (54 atoms): 1,461 s on 8 vCPUs (Intel Xeon).", "DD-RSH-CAM relaxation, with a search for lower states, in our DFT code, 6 runs (54 to 55 atoms): 308 to 5,967 s each on 8 vCPUs (AMD EPYC, Intel Xeon).", "DD-RSH-CAM band edges of the host in our DFT code, 2 runs (6 atoms): 14 to 15 s each on 16 vCPUs (Intel Xeon).", "DD-RSH-CAM relaxation of the host's own cell in our DFT code (6 atoms): 12 s on 8 vCPUs (AMD EPYC).", "HSE06 single point of a reference in our DFT code (1 atoms): 9 s on 8 vCPUs (AMD EPYC).", "r²SCAN+rVV10 single point, with a search for lower states, in our DFT code, 2 runs (54 to 55 atoms): 288 to 552 s each on 8 vCPUs (Intel Xeon).", "r²SCAN+rVV10 single point of a reference in our DFT code (1 atoms): 4 s on 8 vCPUs (AMD EPYC)."]}